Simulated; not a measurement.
{"formula": "Zr6SnBi", "space_group": "Pm-3", "property": "electric field gradients and quadrupole couplings", "method": {"name": "r²SCAN", "program": "dft", "known_error": "In our tests on 74 crystals, none a known magnet or with a U, 83 quadrupole couplings lay typically 10% from the measured ones, but small ones can be far off, and in four salts with nearly degenerate d orbitals Fe's Mössbauer splittings were mostly 1.6 to 3 times too large."}, "notes": ["The gradients are for atoms at rest. Vzz is the tensor's principal value of largest size. A coupling is the size of eQVzz/h, for the isotope's tabulated quadrupole moment Q (Stone, IAEA, INDC(NDS)-0833, 2021).", "Spin–orbit coupling is left out, which can move the gradients at and beside Sn and Bi. In our tests it moved some heavy elements' by next to nothing, and Bi's in Bi₂Se₃ by over half.", "The gradients are those of the magnetic state, whose order, uneven filling of the orbitals or slight distortion can give a site a gradient or an asymmetry that the structure's symmetry forbids. Where it makes a site's atoms differ, the largest is given. An NQR line leaves out the hyperfine field of that order, which would split it."], "caution": "Some of these results are doubtful; see the notes after them.", "structure": {"cell": {"a": 5.664}, "sites": [["Zr", "6f", 0.2469, 0, 0.5], ["Sn", "1a", 0, 0, 0], ["Bi", "1b", 0.5, 0.5, 0.5]], "relaxed_in": "r²SCAN", "starting_structure": "a calculated one from the Alexandria database"}, "values": {"sites": {"Zr": {"Vzz_1e21_V_per_m2": 7.54, "asymmetry": 0.46, "Vzz_axis": "along ⟨100⟩ (towards a neighbouring Zr)", "isotope": "91Zr", "quadrupole_coupling_size_MHz": 32.1, "highest_NQR_line_MHz": 9.27}, "Sn": {"Vzz_1e21_V_per_m2": 0.0}, "Bi": {"Vzz_1e21_V_per_m2": 0.0}}}, "ground_state": {"method": "r²SCAN", "program": "dft", "energy_above_hull_meV_per_atom": 41, "magnetic_order": "ferromagnetic", "kind_of_order_is_decided_in_this_method": false}, "notes_on_the_results": {"notes": ["At Zr, a coarser mesh of k-points changes the gradient by 12%.", "The remaining notes are on the crystal's structure and ground state.", "The magnetic order is undecided, since the lowest states are too close to rank with confidence. DFT often gives a metal weak moments that the real one lacks, so this one's may not be real."]}, "run_times": {"this_property": ["r²SCAN single point with electric field gradients, 2 runs (8 atoms, spin-polarised): 24 s (1,024 k-points) and 5.0 min (2,000 k-points) on 16 vCPUs."]}}